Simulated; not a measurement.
{"formula": "Ru2B3", "space_group": "P6_3/mmc", "property": "dilute substitutional solute", "of": {"solute": "Cu"}, "method": {"name": "r²SCAN supercell, relaxed in a fixed cell and corrected for its strain", "program": "dft", "known_error": "In pure non-magnetic metals, plain r²SCAN missed 22 measured heats of solution by 0.13 eV on average and up to 0.5, 32 changes of volume by 0.6 Å³ and up to 3.8, with transition metals' the worst, and 18 bindings with a vacancy by 0.07 eV and up to 0.2, and all three heats at saturation were 0.3 to 0.7 eV too high; no compound was checked."}, "notes": ["One atom of Cu took the place of one of Ru or B in a supercell of 90 atoms that repeats every 8.7 Å, and the atoms were relaxed in the fixed cell. Each of three unlike sites was calculated.", "No site between the atoms was calculated. Each relaxation kept its starting symmetry, so a lower form with less would have been missed. Zero-point motion and the entropy of vibrations are left out.", "An element's sites are numbered in the order in which the structure lists them."], "structure": {"cell": {"a": 2.91, "c": 12.758}, "sites": [["Ru", "4f", "1/3", "2/3", 0.6399], ["B", "2c", "1/3", "2/3", 0.25], ["B", "4f", "1/3", "2/3", 0.0309]], "relaxed_in": "r²SCAN", "starting_structure": "a measured one from the Crystallography Open Database"}, "values": {"replaces": "Ru", "heat_of_solution_from_its_element_eV": 2.08, "chemical_potential_of_the_replaced_atom_for_that_heat_from_its_element_eV": -0.76, "heat_of_solution_at_saturation_eV": 2.08, "change_of_volume_Å3_per_solute_atom": -0.7}, "ground_state": {"method": "r²SCAN", "program": "dft", "energy_above_hull_meV_per_atom": 0, "magnetic_order": "none"}, "notes_on_the_results": {"notes": ["Its heat of solution on Ru is 2.08 eV, counted from fcc Cu (space group Fm-3m). That is for the growth of the host that favours the solute most, with a chemical potential, counted from the element at 0 K, of −0.76 eV for Ru, in equilibrium with solid RuB₂ from the Materials Project. It would be 2.61 eV on B1 and 2.71 eV on B2, in the growth that favours each. So those differences aren't site preferences. In a growth in which the host is poorest in Ru, the Cu prefers the site of Ru to that of B1 by 0.81 eV. In a growth in which the host is poorest in B, the Cu prefers the site of Ru to that of B1 by 0.12 eV. None of the compounds of Cu that were calculated would form first in that growth, so the heat at saturation is the same. The higher that is, the less dissolves.", "Relaxing moves the nearest atoms: 7 B by under 0.01 Å on average. By the cell's stress and the host's bulk modulus, each atom of Cu would shrink the crystal by 0.7 Å³, or 8% of a mean atom's volume. The Cu has next to no moment."]}, "run_times": {"this_property": ["Choice of a supercell: 2 s on 16 vCPUs (AMD EPYC).", "r²SCAN single point, 3 runs (10 atoms, 2,205 k-points): 12 to 17 s each on 4 vCPUs (AMD EPYC), summing to 42 s.", "r²SCAN single point, 6 runs (90 atoms): from 80 s (3×3×3 k-mesh, spin-polarised) to 3.0 min (245 k-points) on 16 vCPUs (AMD EPYC), summing to 12 min.", "r²SCAN relaxation in a fixed cell, 6 runs (90 atoms, 3×3×3 k-mesh): from 40 s to 62 s (both of those: 6 steps) on 16 vCPUs (AMD EPYC), summing to 5.0 min.", "Together these used 4.5 vCPU-hours.", "Its runs, timed or not, include those on the perfect crystal, but not any shared ones behind its elements' energies and its competing phases."]}}